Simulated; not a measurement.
{"formula": "V2WRu", "space_group": "Fm-3m", "property": "Mössbauer parameters", "of": {"nucleus": "99Ru"}, "method": {"name": "r²SCAN", "program": "dft", "known_error": "In our tests its isomer shifts missed 11 measured ones by 0.06 mm/s on average, of a range of 1.9."}, "notes": ["The parameters are for atoms at rest. Velocities are for the γ ray of 89.4 keV.", "The isomer shift is against Ru metal, from the density at the nucleus by a straight line that is fitted to the measured shifts of 11 sites. Four of those are complex ions, which we calculated in salts of our own choice.", "The values leave out spin–orbit coupling."], "structure": {"cell": {"a": 6.051}, "sites": [["V", "8c", 0.25, 0.25, 0.25], ["W", "4a", 0, 0, 0], ["Ru", "4b", 0.5, 0.5, 0.5]], "relaxed_in": "r²SCAN", "starting_structure": "a calculated one from the Alexandria database"}, "values": {"sites": {"Ru": {"isomer_shift_mm_per_s": 0.14, "quadrupole_coupling_mm_per_s": 0}}}, "ground_state": {"method": "r²SCAN", "program": "dft", "energy_above_hull_meV_per_atom": 39, "magnetic_order": "none"}, "notes_on_the_results": {"notes": ["By Löwdin's projections, Ru's d orbitals hold 7.27 electrons. These counts move charge from anions to cations, so they compare only between sites with like neighbours, and to about 0.03 electron."]}, "run_times": {"this_property": ["r²SCAN single point with electric field gradients, 2 runs (4 atoms): 12 s (19×19×19 k-mesh) and 19 s (26×26×26 k-mesh) on 4 vCPUs (AMD EPYC).", "r²SCAN single point (4 atoms, 16×16×16 k-mesh): 12 s on 4 vCPUs (AMD EPYC).", "Together these used 2.9 vCPU-minutes."]}}